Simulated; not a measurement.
{"formula": "Zr2InC", "space_group": "P6_3/mmc", "property": "relaxed structure and ground state", "method": {"name": "r²SCANh", "program": "dft", "in_general": "The crystal is relaxed with density functional theory in a plane-wave PAW code, using r²SCANh, a hybrid of r²SCAN with a tenth of exact exchange, with spin. DFT starts from a learned potential's guess (PET-MAD or PET-OMat) where that lies near the starting structure, and from the starting structure too where the guess goes far. A few collinear magnetic orders are tried wherever a moment survives, and the relaxation keeps the starting symmetry unless such an order lowers it. All this is at 0 K, for perfectly ordered crystals, without zero-point energy, spin–orbit coupling, a Hubbard U or long-range dispersion forces. Here r²SCAN relaxes each crystal first and searches its magnetic orders. r²SCANh then relaxes it again on a coarser k-mesh, and its energy is corrected to the usual mesh by the change that r²SCAN shows between the two. That leaves an error of about 2 meV per atom in an insulator, and up to 20 in a metal. Where both functionals give a crystal no moments and a gap of over 0.15 eV, and r²SCAN shows that the coarser mesh displaces its structure, that is corrected in the same way."}, "notes": ["r²SCANh began from r²SCAN's result, and ran on a coarser k-mesh. Its energy is corrected to the usual mesh by the change that r²SCAN shows between the two, which in a metal leaves it uncertain by 5 to 20 meV per atom."], "structure": {"cell": {"a": 3.358, "c": 15.009}, "sites": [["Zr", "4f", "1/3", "2/3", 0.5822], ["In", "2c", "1/3", "2/3", 0.25], ["C", "2a", 0, 0, 0]], "relaxed_in": "r²SCANh", "starting_structure": "a calculated one from the Materials Project", "before_relaxation": {"space_group": "P6_3/mmc", "cell": {"a": 3.363, "c": 15.034}, "sites": [["Zr", "4f", "1/3", "2/3", 0.5823], ["In", "2c", "1/3", "2/3", 0.25], ["C", "2a", 0, 0, 0]]}}, "values": {"volume_Å3_per_atom": 18.32, "density_g_per_cm3": 7.01, "formation_energy_eV_per_atom": -0.867, "band_gap_eV": 0.0, "magnetic_order": "none"}, "notes_on_the_results": {"notes": ["Relaxed Zr₂InC: space group P6_3/mmc, 8 atoms in the primitive cell, 18.32 Å³ per atom, 7.01 g/cm³", "Neighbours: Zr has 3 C at 2.30 Å, 9 Zr (3 at 3.14 and 6 at 3.36 Å) and 3 In at 3.18 Å. In has 6 Zr at 3.18 Å and 6 In at 3.36 Å [anticuboctahedron]. C has 6 Zr at 2.30 Å [CZr₆ octahedron, angles 86 to 94°].", "Formation energy: −0.867 eV per atom, from ω-Zr (space group P6/mmm; r²SCANh puts this form 13 meV per atom lower than hcp Zr), tetragonal In (space group I4/mmm) and graphite (space group P6_3/mmc).", "Magnetism: no moments. No lower state with moments came from a search in r²SCAN.", "r²SCAN had relaxed the crystal to 18.41 Å³ per atom.", "Band gap (r²SCANh): none, so it is a metal."]}, "run_times": {"this_calculation": ["r²SCAN single point, 7 runs (8 atoms): from 6 s (363 k-points, light settings) to 18 s (900 k-points) on 4 vCPUs, summing to 72 s.", "r²SCAN relaxation (8 atoms, 363 k-points, 5 steps): 11 s on 4 vCPUs (AMD EPYC).", "r²SCANh relaxation (8 atoms, 128 k-points, 6 steps): 4.8 min on 16 vCPUs (AMD EPYC).", "Together these used 83 vCPU-minutes."]}}